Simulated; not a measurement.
{"formula": "Ca4Au3Bi", "space_group": "I4/mmm", "property": "optical response and colour of a metal", "method": {"name": "r²SCAN", "program": "dft", "known_error": "In our tests on 21 metals, its reflectance near 633 nm missed the measured one by 4 percentage points in the median, but by 19 to 28 in copper, TiN and AuAl₂, and in an earlier test by 38 in VN."}, "notes": ["The spectrum is that of independent particles, without local fields or spin–orbit coupling. The free electrons' damping isn't calculated, but taken as 0.1 eV. The transitions between bands are smeared by 0.1 eV, and their lifetimes, which would smooth peaks and dips, are left out.", "A reflectance is a flat surface's at normal incidence, and the colour is that of its mirror reflection in daylight. They and ε are means over polarisations. The film is free-standing and has that mean ε, and the sunlight is AM1.5G. The sphere is far smaller than the wavelength, and a value for a range is a mean over photon energy.", "r²SCAN puts the filled d bands of Au too high, so any transitions from them begin too low, in a true metal by some tenths of an eV.", "The lowest plasmon is taken as the first energy at which ε₁ rises through zero with an ε₂ under 2, or under 5 if that zero is sharp. The strongest peak of energy loss can lie far higher. Over 8 eV ε₁ often grazes zero, so the plasmon can be many eV wide, and another zero could have counted. Its energy hasn't been tested against measurement."], "structure": {"cell": {"a": 5.273, "c": 14.537}, "sites": [["Ca", "8g", 0, 0.5, 0.1302], ["Au", "2a", 0, 0, 0], ["Au", "4e", 0, 0, 0.2451], ["Bi", "2b", 0, 0, 0.5]], "relaxed_in": "r²SCAN", "starting_structure": "a calculated one from the Alexandria database"}, "values": {"unscreened_plasma_energy_of_free_electrons_eV": 4.2, "least_unscreened_plasma_energy_over_polarisations_eV": 4.08, "polarisation_of_plasmon_and_onset": "none, as they are those of the mean ε", "lowest_plasmon_eV": 11.07, "interband_onset_eV": null, "reflectance_percent": {"450 nm": 52, "550 nm": 65, "633 nm": 68, "650 nm": 69}, "permittivity_at_633_nm": {"ε1": -12, "ε2": 19}, "interband_ε2": {"0.5 eV": 22, "0.75 eV": 11, "1 eV": 17, "1.25 eV": 18, "1.5 eV": 30, "2 eV": 17, "3 eV": 5.1, "5 eV": 5.5}, "plasmonic_quality_−ε1/ε2_at_633_nm": 0.64, "colour_CIELAB": {"L*": 84, "a*": -1, "b*": 11, "C*": 11}, "sunlight_absorbed_by_an_opaque_piece_percent": 41, "daylight_through_a_10_nm_film_percent": 33, "width_of_hyperbolic_range_eV": 0.0, "absorption_of_a_small_sphere_in_water_um2_per_um3": {"400 to 700 nm": 31, "700 to 1350 nm": 5.1}, "mean_interband_ε2_from_800_to_2500_nm": 17}, "ground_state": {"method": "r²SCAN", "program": "dft", "energy_above_hull_meV_per_atom": 62, "magnetic_order": "none"}, "notes_on_the_results": {"notes": ["The free electrons' plasma energy is 4.20 eV (4.3 across c and 4.1 along c). The mean ε₁ first rises through zero at 0.97 eV, but with an ε₂ of 18 that is too damped to count as a plasmon. The lowest zero that is sharp, or has little loss, is the plasmon at 11.07 eV.", "Up to 8 eV, the mean ε₂ of the transitions between bands has local peaks of 37 at 1.6 eV and 6.3 at 4.0 eV. It is already over 1 at 0.3 eV, the lowest energy that is looked at, so no onset is given. A clear window, in which it stays under 1 just above the plasmon, is looked for only where the plasmon lies under 5 eV.", "Between 0.5 and 5 eV, a small sphere of it in water absorbs with its most prominent peak at 3.08 eV, where its cross-section for each volume is 61 μm² per μm³ and ε is −1.9 + 4.4i for the polarisation that absorbs most. The sphere's plasmon needs ε₁ near −3.5 and a small ε₂.", "From 3.92 eV to 4.35 eV, ε₁ is negative for one polarisation and positive for another, and that is the widest of several such stretches. But to count as hyperbolic it has to be larger in size than ε₂ in both, and no such range is 0.05 eV wide. Within that stretch it comes nearest at 3.99 eV, where ε is 0.79 + 6.2i across c and −0.81 + 6.7i along c."]}, "run_times": {"this_property": ["r²SCAN single point with independent-particle optics (8 atoms, 288 k-points, 144-point k-mesh for the optics, 134 bands, k·p interpolation between the k-points): 56 s on 4 vCPUs (AMD EPYC)."]}}